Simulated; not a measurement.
{"formula": "AgBiSe2", "space_group": "R-3m", "property": "phonon spectrum", "method": {"name": "harmonic phonons by finite displacements in r²SCAN", "program": "Our DFT code for the forces and phonopy 4.13 for the interpolation, with our own scripts for the force constants and sums", "known_error": "In our tests of r²SCAN, 11 of 136 crystals with a measured structure had an imaginary mode, and in 7 crystals whose lowest mode was at 20i to 73i cm⁻¹, VASP's lay within 9 cm⁻¹ of it."}, "notes": ["The force constants are from frozen waves at 8 distinct wavevectors, on a superlattice that is at least 16 Å across.", "The LO–TO splitting is from Born charges and ε∞ found by perturbation theory in our DFT code with r²SCAN.", "The optical frequencies at Γ are without the shift of the longitudinal modes.", "The zone's boundary is listed only where a wave doubles the cell.", "The dispersion's lines are in the reciprocal axes of the conventional cell, and run from Γ up to the wave that doubles the primitive cell. A point with * is interpolated, which is least sure for the lowest branches, and can make a real mode imaginary. At ζ = 0 the longitudinal modes have their shift for that direction.", "A negative frequency is an imaginary one.", "Wavevectors q are in the reciprocal axes of the conventional cell.", "The vibrations are calculated without spin–orbit coupling, which can shift them with such heavy atoms.", "The remaining notes are on the crystal's structure and ground state.", "A measured crystal that otherwise matches it is reported with a distortion to a lower symmetry, which the calculated one lacks.", "r²SCAN puts Cu's and Ag's filled d levels too high, so such a compound's gap is typically 0.6 to 1.1 eV too narrow, and can close.", "With spin–orbit coupling a gap in r²SCAN is usually too narrow, so it needn't be nearer the real one than the gap without."], "caution": "Some of these results are doubtful; see the notes after them.", "values": {"has_imaginary_modes": true, "most_imaginary_frequency_cm-1": -29, "most_imaginary_at": "q = (0, 0, 3/2)", "highest_frequency_cm-1": 169, "optical_frequencies_at_gamma_cm-1": [63, 63, 63, 70, 70, 123, 123, 139, 156], "highest_longitudinal_frequency_at_gamma_cm-1": 160, "frequencies_at_zone_boundary_cm-1": {"q = (0, 0, 3/2)": [-29, -29, 42, 42, 56, 56, 63, 72, 130, 130, 146, 169], "q = (1/2, 0, 1/2)": [33, 51, 51, 56, 58, 68, 76, 95, 132, 133, 137, 149], "q = (0, 1/2, 1)": [36, 41, 59, 61, 61, 85, 95, 107, 114, 116, 141, 152]}, "dispersion_cm-1": {"(ζ, 0, 0)": {"ζ = 0": [0, 0, 0, 63, 63, 67, 70, 123, 123, 139, 149, 156], "ζ = 3/8*": [28, 50, 50, 54, 58, 68, 88, 105, 109, 133, 142, 153], "ζ = 3/4": [30, 32, 46, 60, 75, 83, 84, 104, 119, 121, 140, 149], "ζ = 1*": [-17, -17, 42, 42, 51, 60, 60, 78, 129, 129, 147, 168], "ζ = 9/8*": [16, 30, 42, 51, 56, 60, 75, 98, 113, 129, 145, 162], "ζ = 3/2": [36, 41, 59, 61, 61, 85, 95, 107, 114, 116, 141, 152]}, "(ζ, ζ, 0)": {"ζ = 0": [0, 0, 0, 63, 63, 67, 70, 123, 123, 139, 149, 156], "ζ = 1/6*": [31, 43, 48, 59, 66, 78, 83, 108, 111, 125, 142, 153], "ζ = 1/4": [43, 49, 56, 58, 79, 94, 97, 105, 116, 124, 129, 146], "ζ = 1/3*": [40, 50, 54, 59, 65, 86, 88, 109, 112, 131, 135, 148], "ζ = 1/2": [36, 41, 59, 61, 61, 85, 95, 107, 114, 116, 141, 152]}, "(0, 0, ζ)": {"ζ = 0": [0, 0, 0, 63, 63, 70, 70, 87, 123, 123, 156, 160], "ζ = 3/8*": [6, 6, 21, 59, 59, 67, 67, 86, 125, 125, 152, 163], "ζ = 3/4*": [-1, -1, 40, 48, 48, 63, 63, 82, 128, 128, 149, 167], "ζ = 9/8*": [-22, -22, 41, 41, 55, 58, 58, 77, 130, 130, 147, 168], "ζ = 3/2": [-29, -29, 42, 42, 56, 56, 63, 72, 130, 130, 146, 169]}}, "density_of_states": {"bin_width_cm-1": 10, "percent_of_modes": [0, 1, 2, 6, 10, 16, 9, 7, 7, 5, 5, 6, 8, 6, 8, 4, 0], "percent_imaginary": 0.1}, "mean_frequency_cm-1": null, "zero_point_energy_meV_per_atom": null, "vibrational_entropy_J_per_K_mol_atoms": null, "isochoric_heat_capacity_J_per_K_mol_atoms": null}, "structure": {"cell": {"a": 4.172, "c": 19.783}, "sites": [["Ag", "3a", 0, 0, 0], ["Bi", "3b", 0, 0, 0.5], ["Se", "6c", 0, 0, 0.2538]], "relaxed_in": "r²SCAN", "starting_structure": "a calculated one from the Materials Project"}, "ground_state": {"method": "r²SCAN", "program": "our DFT code", "energy_above_hull_meV_per_atom": 0, "magnetic_order": "none"}, "notes_on_the_results": {"notes": ["There are imaginary modes at 1 of the 8 wavevectors that were calculated. The lowest calculated mode is 29i cm⁻¹ at q = (0, 0, 3/2). It has 100% of its kinetic energy on Se, and moves the atoms mostly perpendicular to c. Se moves furthest. So the crystal would distort at 0 K, unless zero-point motion prevents it. Heat can make such a structure stable, which harmonic phonons can't show.", "The sums over the modes don't count as values, since they need every mode to be real. With every imaginary mode taken as a real one of the same size, the sums over the zone give a mean frequency of 87 cm⁻¹, a zero-point energy of 16.2 meV per atom, and at 298 K an entropy of 49.6 and a heat capacity of 24.5 J/(K·mol of atoms).", "The remaining notes are on the crystal's structure and ground state.", "Learned potentials relaxed some other structures of this formula and put them higher, and DFT didn't calculate them, so one may still be lower."]}, "run_times": {"this_property": ["Our DFT code, r²SCAN single point (4 atoms, 864 k-points): 14 s on 4 vCPUs (AMD EPYC).", "Our DFT code, r²SCAN single point, 33 runs: from 18 s (4 atoms, 864 k-points) to 80 s (16 atoms, 216 k-points) on 16 vCPUs (AMD EPYC), summing to 23 min.", "Our DFT code, r²SCAN DFPT permittivity and Born charges with their ground state (4 atoms, 256 k-points, 1,372-point k-mesh for the density and further k-points of its own for the field's response): 2.2 min on 4 vCPUs (AMD EPYC).", "phonopy, phonon spectrum and thermal properties from given force constants (4 atoms): 1 s on 4 vCPUs (Intel Xeon).", "phonopy, phonon density of states from given force constants (4 atoms): 1 s on 4 vCPUs (Intel Xeon).", "phonopy, phonon dispersion from given force constants (4 atoms): 1 s on 4 vCPUs (Intel Xeon).", "Together these used 6.2 vCPU-hours."]}}